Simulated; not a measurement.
{"property": "hyperfine couplings of a paramagnetic defect, as ESR and ENDOR would see them", "host": "monoclinic HfO₂", "formula": "HfO2", "defect": "P on a site of Hf", "symbol": "P_Hf", "charge": 0, "spin_S": "1/2", "method": "Every coupling is calculated by DFT, and not measured, in the plane-wave PAW program VASP 6.6.1 (a patched build), with the tensors as in Szász, Hornos, Marsman and Gali (Phys. Rev. B 88, 075202). Each is under its method's name: the screened hybrid HSE06; DD-PBE0, an unscreened hybrid with a share of 1/ε∞ = 0.22 of exact exchange (with ε∞ from r²SCAN in our DFT code); the meta-GGA r²SCAN; or the GGA PBEsol. With less exact exchange a trapped carrier tends to spread further. The cell has 144 sites, on r²SCAN's lattice from our DFT code, with the Γ point alone, a cutoff of 400 eV and the PAW files Hf_sv, O and P_GW. The starting structure and the spin came from an earlier search over sites, shapes and spins, in r²SCAN and HSE06 in our DFT code. HSE06 relaxed it at that spin, aiming at forces under 0.05 eV/Å. Each method was then made self-consistent at that one structure and spin, from HSE06's orbitals. The contact term includes VASP's perturbative term for the core's polarisation at O, which VASP finds with a GGA's potential in every method. It leaves out the frozen core's polarisation at Hf and P. No quadrupole coupling is given for Hf, as the field gradient there depends too much on the PAW file or on spin–orbit coupling. The calculation is scalar-relativistic, with no spin–orbit coupling, and so has no g shift and no orbital term. It has no vibrations either. Nuclear spins, moments and abundances are from EasySpin's table, after Stone (IAEA INDC(NDS)-0658 and 0650).", "lab_check": "For nuclei other than transition-metal guests' own, the method passed its check against 73 measured couplings of 45 centres: HSE06's median error in a coupling's size was 7%, with 65 within 30%. DD-PBE0's was 7%, r²SCAN's 10% and PBEsol's 19%. HSE06's median error in 16 measured quadrupole couplings' sizes was 8%, and 58 of 71 centres had the point group of their source's model. Signs weren't checked, and many of the measured values were read from abstracts or from others' tables. Another 8 measured centres have no finished calculation.", "known_error": "In tests in HSE06 on a few centres, the largest coupling of the atom with the most spin changed by up to 7% in a cell twice as large (5 centres, in SiC, AlN, Si₃N₄ and HfO₂), by up to 3% with a higher cutoff and finer grids (9 centres), and by under 1% when relaxed further (10). In the first two of those tests, weaker couplings changed by up to 11% and 6%. All of those were at the Γ point. For five more centres in smaller cells of InGaZnO₄, In₂O₃ and ZnO, three of them at a mean-value point, the higher cutoff and finer grids changed none by over 4%. In narrower gaps the spin reaches further, and the errors are larger: for Se⁺ in Si, in PBEsol, 512 sites on a mesh changed the nearest Si's coupling by about 20%, and a weaker one by over a factor of two. Each PAW file was tested on a few small radicals or free ions, against all-electron X2C in PySCF in the same functional, with the coupling's operator by our own code. Each isotope below has VASP's error in a for the worst test with s-like spin, and for the worst with pure p or d spin, whose a comes from polarisation alone, where there was such a test. Those errors are percentages of the all-electron HSE06 value, and a positive one lies on the side away from zero. With p or d spin, much of r²SCAN's and PBEsol's difference from HSE06 in a is this error in the core's treatment, so b and the atoms' spins compare the functionals more fairly. The field gradients weren't tested in that way. Quadrupole couplings of B, Zn, Ga, Ge and In may be somewhat off. Searching 47 defects again, with three times the random moves, found a state that was over 0.1 eV lower at 5 of their 154 stable charges (3%), all in oxides.", "definitions": "Couplings are for H = S·A·I, with the state's whole spin S, and include the sign of the isotope's magnetic moment. The isotropic part a is the contact term. The axial part b is half of the dipolar principal value of largest size, so an axial tensor has a + 2b along its axis and a − b across it. At g = 2, 28.0 MHz splits a line by 1 mT. Vzz is the electric field gradient's principal value of largest size, and η is |Vxx − Vyy|/|Vzz|. In the methods other than HSE06, b and Vzz are from the principal values whose axes lie nearest to HSE06's. An atom's spin is the net spin, in electrons, of all the space that is nearer to it than to any other atom, so a vacancy's is shared among its neighbours. The parts by angular momentum are those within its PAW sphere, which misses much of a diffuse orbital and can take in some of a neighbour's. Places are in Å from the defect's middle. They and the axes are in the Cartesian frame of the primitive cell below. A small v is a vacancy.", "notes": ["In the search this charge was never the lowest, at any Fermi level in the gap, so it would be seen only out of equilibrium, as after light or irradiation."], "structure_in_HSE06": {"in_words": "One P lies 0.70 Å from a 7-fold site of Hf, with 3 O at 1.57 to 1.59 Å.", "atoms_as_element_x_y_z_spin": ["P 0.00 0.00 0.00 0.56", "O -0.53 1.18 0.88 0.08", "O -1.09 -1.13 -0.02 0.09", "O -0.17 0.50 -1.50 0.07", "O 2.28 1.04 -0.88 0.04", "O 1.80 -1.82 -1.03 0.03", "O 1.33 -1.73 1.75 0.05", "O 1.85 0.98 2.00 0.02", "Hf -1.96 -0.66 -2.05 0.00"]}, "spin_on_all_atoms_by_element": {"HSE06": {"Hf": 0.01, "O": 0.42, "P": 0.56}, "DD-PBE0": {"Hf": 0.02, "O": 0.42, "P": 0.56}, "r²SCAN": {"Hf": 0.02, "O": 0.42, "P": 0.56}, "PBEsol": {"Hf": 0.03, "O": 0.46, "P": 0.51}}, "isotopes": {"³¹P": {"I": "1/2", "γ/2π_MHz/T": 17.251, "natural_abundance_percent": 100.0, "tests_on_radicals": {"with s-like spin": {"all_electron_a_in_HSE06_MHz": 1159, "VASP's_error_percent": {"HSE06": 2, "r²SCAN": -4, "PBEsol": 3}}, "with pure p spin": {"all_electron_a_in_HSE06_MHz": 131, "VASP's_error_percent": {"HSE06": 14, "r²SCAN": -21, "PBEsol": 31}}, "VASP's_error_in_b_in_HSE06_percent": -1}}, "¹⁷O": {"I": "5/2", "γ/2π_MHz/T": -5.774, "Q_barn": -0.0256, "natural_abundance_percent": 0.038, "tests_on_radicals": {"with s-like spin": {"all_electron_a_in_HSE06_MHz": -275, "VASP's_error_percent": {"HSE06": 3, "r²SCAN": 15, "PBEsol": 6}}, "with pure p spin": {"all_electron_a_in_HSE06_MHz": -58.8, "VASP's_error_percent": {"HSE06": 5, "r²SCAN": 69, "PBEsol": 19}}, "VASP's_error_in_b_in_HSE06_percent": 2}}, "¹⁷⁷Hf": {"I": "7/2", "γ/2π_MHz/T": 1.728, "Q_barn": 3.37, "natural_abundance_percent": 18.6, "tests_on_radicals": {"with pure d spin": "none", "with s-like spin": {"all_electron_a_in_HSE06_MHz": 511, "VASP's_error_percent": {"HSE06": 10, "r²SCAN": 10, "PBEsol": 12}}, "VASP's_error_in_b_in_HSE06_percent": -7}}}, "about_the_shells": "No symmetry was imposed on the runs. The approximate point group has those of the crystal's operations that keep the nearby atoms within 0.07 Å (0.2 Å in a flexible network, if its bonds match), and the main spins and their couplings within 15%, in HSE06 or on a mesh if one was run. Spins and tensors are averaged over it, since the supercell and its k-point often have less symmetry than the defect. Where they split like nuclei by more than that, the group found is too low. A shell is the nuclei of one element that lie about as far from the defect's middle and whose principal values match within about 5% of the largest, by symmetry or by chance. Its values are their mean, and its place, neighbours and axis are those of one of them. Only the defect's own atoms, those with the most spin and the most strongly coupled are given, and none that lies nearly as close to the defect's image in the next cell. The values are for one frozen structure, whose spin can be gathered on fewer atoms than ESR finds. A real centre that hops or tunnels between like distortions shows their average, and one on another of the host's sites may differ.", "approximate_point_group": "C1", "shells": [{"nucleus": "³¹P", "count": 1, "role": "the defect's own and the one with the most spin in HSE06", "place_Å": "0.00 0.00 0.00", "neighbours": "3 O at 1.57 to 1.59 Å", "spin_on_each_atom": {"HSE06": 0.565, "DD-PBE0": 0.56, "r²SCAN": 0.557, "PBEsol": 0.511}, "spin_in_its_sphere_in_HSE06": {"s": 0.158, "p": 0.256, "d": 0.019}, "isotropic_a_MHz": {"HSE06": 3397, "DD-PBE0": 3370, "r²SCAN": 3391, "PBEsol": 3121}, "axial_b_MHz": {"HSE06": 191, "DD-PBE0": 189, "r²SCAN": 184, "PBEsol": 164}, "principal_values_in_HSE06_MHz": [3778, 3208, 3204], "axis_of_b_in_HSE06": "0.92 -0.28 0.27"}, {"nucleus": "¹⁷O", "count": 1, "place_Å": "-0.53 1.18 0.88", "from_the_nearest_atom_with_the_most_spin_Å": 1.57, "neighbours": "1 P at 1.57 Å and 2 Hf at 2.21 to 2.29 Å", "spin_on_each_atom": {"HSE06": 0.082, "DD-PBE0": 0.082, "r²SCAN": 0.08, "PBEsol": 0.08}, "spin_in_its_sphere_in_HSE06": {"s": 0.006, "p": 0.066}, "isotropic_a_MHz": {"HSE06": -46.8, "DD-PBE0": -46.3, "r²SCAN": -50.6, "PBEsol": -43.8}, "core's_part_of_a_in_HSE06_MHz": 11.0, "axial_b_MHz": {"HSE06": -15.1, "DD-PBE0": -15.1, "r²SCAN": -15.0, "PBEsol": -13.8}, "principal_values_in_HSE06_MHz": [-77.0, -32.4, -30.9], "axis_of_b_in_HSE06": "0.77 -0.62 -0.15", "quadrupole_coupling_eQVzz/h_MHz": {"HSE06": -6.04, "DD-PBE0": -6.01, "r²SCAN": -5.84, "PBEsol": -5.54}, "η_in_HSE06": 0.33}, {"nucleus": "¹⁷O", "count": 1, "place_Å": "-1.09 -1.13 -0.02", "from_the_nearest_atom_with_the_most_spin_Å": 1.57, "neighbours": "1 P at 1.57 Å and 2 Hf at 2.22 to 2.26 Å", "spin_on_each_atom": {"HSE06": 0.089, "DD-PBE0": 0.089, "r²SCAN": 0.088, "PBEsol": 0.089}, "spin_in_its_sphere_in_HSE06": {"s": 0.005, "p": 0.077}, "isotropic_a_MHz": {"HSE06": -37.5, "DD-PBE0": -36.8, "r²SCAN": -40.7, "PBEsol": -32.9}, "core's_part_of_a_in_HSE06_MHz": 13.1, "axial_b_MHz": {"HSE06": -16.8, "DD-PBE0": -16.7, "r²SCAN": -16.7, "PBEsol": -15.7}, "principal_values_in_HSE06_MHz": [-71.0, -21.2, -20.3], "axis_of_b_in_HSE06": "0.96 0.04 0.28", "quadrupole_coupling_eQVzz/h_MHz": {"HSE06": -5.74, "DD-PBE0": -5.7, "r²SCAN": -5.55, "PBEsol": -5.19}, "η_in_HSE06": 0.36}, {"nucleus": "¹⁷O", "count": 1, "place_Å": "-0.17 0.50 -1.50", "from_the_nearest_atom_with_the_most_spin_Å": 1.59, "neighbours": "1 P at 1.59 Å and 2 Hf at 2.19 to 2.22 Å", "spin_on_each_atom": {"HSE06": 0.075, "DD-PBE0": 0.075, "r²SCAN": 0.073, "PBEsol": 0.073}, "spin_in_its_sphere_in_HSE06": {"s": 0.003, "p": 0.063}, "isotropic_a_MHz": {"HSE06": -22.6, "DD-PBE0": -22.2, "r²SCAN": -26.0, "PBEsol": -19.3}, "core's_part_of_a_in_HSE06_MHz": 11.0, "axial_b_MHz": {"HSE06": -14.1, "DD-PBE0": -14.0, "r²SCAN": -13.9, "PBEsol": -13.0}, "principal_values_in_HSE06_MHz": [-50.8, -8.86, -8.27], "axis_of_b_in_HSE06": "0.65 -0.40 0.64", "quadrupole_coupling_eQVzz/h_MHz": {"HSE06": -5.3, "DD-PBE0": -5.28, "r²SCAN": -5.17, "PBEsol": -4.79}, "η_in_HSE06": 0.57}, {"nucleus": "¹⁷O", "count": 1, "place_Å": "1.33 -1.73 1.75", "from_the_nearest_atom_with_the_most_spin_Å": 2.8, "neighbours": "3 Hf at 2.08 to 2.14 Å", "spin_on_each_atom": {"HSE06": 0.047, "DD-PBE0": 0.047, "r²SCAN": 0.048, "PBEsol": 0.056}, "spin_in_its_sphere_in_HSE06": {"s": 0.003, "p": 0.032}, "isotropic_a_MHz": {"HSE06": -25.3, "DD-PBE0": -25.0, "r²SCAN": -28.1, "PBEsol": -22.7}, "core's_part_of_a_in_HSE06_MHz": 5.09, "axial_b_MHz": {"HSE06": -6.65, "DD-PBE0": -6.76, "r²SCAN": -7.03, "PBEsol": -7.65}, "principal_values_in_HSE06_MHz": [-38.6, -18.7, -18.6], "axis_of_b_in_HSE06": "-0.42 0.65 -0.64", "quadrupole_coupling_eQVzz/h_MHz": {"HSE06": 0.72, "DD-PBE0": 0.69, "r²SCAN": 0.69, "PBEsol": 0.55}, "η_in_HSE06": 0.62}, {"nucleus": "¹⁷O", "count": 1, "place_Å": "2.28 1.04 -0.88", "from_the_nearest_atom_with_the_most_spin_Å": 2.65, "neighbours": "3 Hf at 2.09 to 2.16 Å", "spin_on_each_atom": {"HSE06": 0.044, "DD-PBE0": 0.044, "r²SCAN": 0.044, "PBEsol": 0.05}, "spin_in_its_sphere_in_HSE06": {"s": 0.002, "p": 0.031}, "isotropic_a_MHz": {"HSE06": -16.1, "DD-PBE0": -15.8, "r²SCAN": -18.2, "PBEsol": -12.9}, "core's_part_of_a_in_HSE06_MHz": 5.03, "axial_b_MHz": {"HSE06": -6.52, "DD-PBE0": -6.57, "r²SCAN": -6.61, "PBEsol": -6.85}, "principal_values_in_HSE06_MHz": [-29.1, -9.6, -9.55], "axis_of_b_in_HSE06": "0.63 0.50 -0.60", "quadrupole_coupling_eQVzz/h_MHz": {"HSE06": 0.86, "DD-PBE0": 0.84, "r²SCAN": 0.81, "PBEsol": 0.74}, "η_in_HSE06": 0.2}, {"nucleus": "¹⁷O", "count": 1, "place_Å": "1.80 -1.82 -1.03", "from_the_nearest_atom_with_the_most_spin_Å": 2.76, "neighbours": "3 Hf at 2.06 to 2.16 Å", "spin_on_each_atom": {"HSE06": 0.03, "DD-PBE0": 0.03, "r²SCAN": 0.03, "PBEsol": 0.034}, "spin_in_its_sphere_in_HSE06": {"s": 0.002, "p": 0.019}, "isotropic_a_MHz": {"HSE06": -15.1, "DD-PBE0": -14.8, "r²SCAN": -16.5, "PBEsol": -12.5}, "core's_part_of_a_in_HSE06_MHz": 2.96, "axial_b_MHz": {"HSE06": -4.13, "DD-PBE0": -4.15, "r²SCAN": -4.24, "PBEsol": -4.28}, "principal_values_in_HSE06_MHz": [-23.4, -11.0, -10.9], "axis_of_b_in_HSE06": "-0.55 0.71 0.44", "quadrupole_coupling_eQVzz/h_MHz": {"HSE06": -0.89, "DD-PBE0": -0.91, "r²SCAN": -0.99, "PBEsol": -1.02}, "η_in_HSE06": 0.3}, {"nucleus": "¹⁷⁷Hf", "count": 1, "place_Å": "-2.34 2.44 0.65", "from_the_nearest_atom_with_the_most_spin_Å": 3.44, "neighbours": "7 O at 2.03 to 2.23 Å", "spin_on_each_atom": {"HSE06": 0.008, "DD-PBE0": 0.008, "r²SCAN": 0.008, "PBEsol": 0.009}, "spin_in_its_sphere_in_HSE06": {"p": 0.001, "d": 0.007}, "isotropic_a_MHz": {"HSE06": 13.9, "DD-PBE0": 14.0, "r²SCAN": 14.2, "PBEsol": 14.6}, "axial_b_MHz": {"HSE06": 1.64, "DD-PBE0": 1.66, "r²SCAN": 1.57, "PBEsol": 1.7}, "principal_values_in_HSE06_MHz": [17.2, 12.4, 12.2], "axis_of_b_in_HSE06": "0.81 -0.58 0.09"}], "agreement_between_methods": {"about": "Each is against HSE06. The overlap is 1 − Σ|s − s′|/Σ(|s| + |s′|) over all atoms, and is 1 where their spins are the same. The counts and the mean are over the shells above that have a principal value of 5 MHz or more in HSE06, and the mean is of the changes' sizes, in the principal value whose axis lies nearest to that of HSE06's largest. DD-PBE0 has nearly HSE06's share of exact exchange in this host, so their agreement is little test.", "DD-PBE0": {"overlap_of_the_atoms'_spins": 1.0, "shells_with_the_same_sign_of_a": "8 of 8", "same_strongest_shell": true, "mean_change_in_the_largest_principal_value_percent": 1}, "r²SCAN": {"overlap_of_the_atoms'_spins": 0.99, "shells_with_the_same_sign_of_a": "8 of 8", "same_strongest_shell": true, "mean_change_in_the_largest_principal_value_percent": 5}, "PBEsol": {"overlap_of_the_atoms'_spins": 0.94, "shells_with_the_same_sign_of_a": "8 of 8", "same_strongest_shell": true, "mean_change_in_the_largest_principal_value_percent": 8}}, "host_crystal": {"space_group": "P2_1/c", "primitive_cell_Å": ["5.1136 0.0000 -0.0068", "0.0000 5.1816 0.0000", "-0.8647 0.0000 5.2237"], "supercell_matrix": [[-1, 2, -1], [1, 2, 1], [2, -1, -1]], "nearest_image_Å": 12.4}, "run_times": ["a rough start in PBEsol or PBEsol+U, an HSE06 relaxation, and the couplings in HSE06 and then in the three other methods, in VASP (144 atoms): 8,586 s on 16 vCPUs (AMD EPYC)."]}